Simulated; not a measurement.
{"formula": "K2ThSeS2", "space_group": "C2/m", "property": "point defect", "of": {"defect": "N on S's site"}, "method": {"name": "r²SCAN+rVV10 supercell at one k-point, searched from several starting structures in PBEsol, corrected for its size, and set against HSE06's band edges", "program": "VASP 6.6.1, with our DFT code for the band edges and the permittivity, and pydefect 0.10.1 for the correction", "known_error": "Twenty-four acceptors' levels were 0.26 eV from measured ones on average, and mostly too deep; formation energies were 0.5 eV off for Schottky and Frenkel pairs, nearly all in halides, and a like calculation of neutral oxygen vacancies was 0.8 eV off."}, "notes": ["Charges from +3 to −1 were calculated, in a supercell of 48 atoms whose images lie 11.7 Å apart. There, at one mean-value k-point, away from Γ, VASP relaxed 18 defect structures with PBEsol, and then, with r²SCAN+rVV10, the best at each charge that the defect held. A relaxation stops, often at its first step in the second functional, once it is predicted to gain under 4 meV more in the first or 8 meV in the second, and that gain is counted. One that runs out of steps may have up to 50 meV left. The size correction (after Kumagai and Oba) uses a static permittivity of 7.9 to 12.6 by axis.", "The remaining notes are on the crystal's structure and ground state.", "The gap in r²SCAN+rVV10 is typically 20 to 30% too narrow, by our tests."], "caution": "Some of these results are doubtful; see the notes after them.", "values": {"host_band_gap_eV": 3.66, "stable_charges": [2, 1, -1], "further_charges_may_be_stable": true, "transition_levels": [{"charges": "+2/+1", "above_valence_band_eV": 0.62, "below_conduction_band_eV": 3.04}, {"charges": "+1/-1", "above_valence_band_eV": 1.2, "below_conduction_band_eV": 2.47}], "formation_energy_with_fermi_level_at_valence_band_top_eV": {"+2": 0.3, "+1": 0.93, "-1": 3.32}, "formation_energy_with_fermi_level_in_mid_gap_eV": 1.49, "growth_for_these_energies": {"favours_the_defect": "most", "chemical_potentials_from_elements_at_0_K_eV": {"N": -1.03, "S": -2.02}, "in_equilibrium_with": ["the phases into which the crystal would decompose, in its place", "N₂ gas at 1000 K and 1 bar", "solid K₂ThS₃ from Alexandria", "solid K₂ThSe₃ from Alexandria", "solid K₂Se from the Materials Project", "solid Th₂N₂S from the Materials Project"]}, "unpaired_electrons": {"+2": 1, "+1": 0, "-1": 0}}, "structure": {"cell": {"a": 7.461, "b": 12.997, "c": 7.827, "beta": 109.2}, "sites": [["K", "2a", 0, 0, 0], ["K", "2d", 0, 0.5, 0.5], ["K", "4g", 0, 0.3378, 0], ["Th", "4h", 0, 0.1721, 0.5], ["Se", "4i", 0.2124, 0, 0.7196], ["S", "8j", 0.2424, 0.1845, 0.291]], "relaxed_in": "r²SCAN+rVV10", "starting_structure": "a calculated one, made by putting other elements into a structure from the Materials Project or the Crystallography Open Database and relaxing it with the learned potential PET-OMat"}, "ground_state": {"method": "r²SCAN+rVV10", "program": "our DFT code", "energy_above_hull_meV_per_atom": 6, "magnetic_order": "none"}, "notes_on_the_results": {"notes": ["Aligned by the mean electrostatic potential, HSE06's valence-band top lies 0.32 eV below r²SCAN+rVV10's, and its conduction-band bottom 0.20 eV above r²SCAN+rVV10's, whose gap is 3.15 eV with the supercell's settings. These values leave out spin–orbit coupling, which narrows the ground state's gap by 0.06 eV. Unless it is said below, a deep level stays put while those edges move, so its depth changes by that edge's shift.", "The level (+1/−1) takes more than one electron at once, but there the charge 0 lies 0.07 eV higher with its hole self-trapped (and its self-interaction taken out), so near that a negative U isn't shown.", "At a charge of −1, it has 2 Th at 2.18 Å and 2 K at 3.03 to 3.14 Å, where S had 2 Th at 2.79 to 2.81 Å and 3 K at 3.12 to 3.39 Å (of which 1 K is now 4.17 Å away), and lies 0.7 Å off the site. At a charge of +1, it has 1 S at 1.82 Å and 2 Th at 2.29 Å, where S had 2 Th at 2.79 to 2.81 Å and 3 K at 3.12 to 3.39 Å (of which 3 K are now 3.65 to 5.27 Å away), and lies 1.8 Å off the site. At a charge of +2, with one unpaired electron and 88% of the atoms' spin on one N and one S, it has 1 S at 1.68 Å and 2 Th at 2.44 Å, where S had 2 Th at 2.79 to 2.81 Å and 3 K at 3.12 to 3.39 Å (of which 3 K are now 3.73 to 5.30 Å away), and lies 1.9 Å off the site.", "These energies put the crystal 6 meV per atom above its competing phases of other formulas, which is within the functional's error, so it is taken as level with them, which narrows the chemical potentials' range or fixes them.", "The following capture's numbers are only for information, and aren't settled, since one of its two states is never stable. At a charge of 0 the defect can capture an electron from the conduction-band bottom, which frees 2.54 eV. The atoms then move, by 2.5 amu^½ Å in mass-weighted distance, and give 0.47 eV to phonons, so the emission peaks at 2.07 eV. Of that relaxation, 0.23 eV is the correction for the cell's size, mostly for the ions' polarisation beyond it. The motion and its forces are only those within the cell. By the forces that set off that motion, the phonons' mean energy is 27 meV, and so the Huang–Rhys factor is 17. That makes the band 0.27 eV wide at half its height in the cold, and 0.38 eV at 300 K. The two states' parabolas cross 2.3 eV up, which is the classical barrier to capture without light. Any error in HSE06's gap passes into these energies. This capture is at the level (0/−1), 1.13 eV above the valence-band top and 2.54 eV below the conduction-band bottom. That isn't among the levels above, since the state at a charge of 0 misses being stable by 0.07 eV where it comes nearest. In that state the hole traps itself. 42% of its orbital is on one N, with 36% in all on two Th and 10% on one Se, up to 5.1 Å away. The N's 2 bonds to Th, of 2.18 Å, lengthen by between 0.02 and 0.05 Å, and its 2 bonds to K, of 3.03 to 3.14 Å, lengthen by between 0.07 and 0.12 Å.", "Much of the conduction-band bottom lies on Th, whose 5f levels r²SCAN+rVV10 misplaces, so the defect's levels are less sure than usual.", "With the Fermi level at the valence-band top, the formation energy is 2.19 eV at a charge of 0. By these runs that charge is never stable.", "N₂ is taken as no richer than at 1000 K and 1 bar, and all else is at 0 K. With the Fermi level less than 0.35 eV below the conduction-band bottom its energy is below zero, so it would form until it had pushed the Fermi level back.", "Only the nearest neighbours are listed, so longer bonds may be left out. HSE06 often makes so wide a gap too narrow, by a few tenths of an eV or, in the widest, by over 2 eV, so levels may lie further from one edge or both than is given, and one just inside the true gap may be missed. The edges' error also passes into the formation energies of charged states, and of those with a shallow or localised carrier."]}, "run_times": {"this_property": ["Our DFT code, r²SCAN single point, 2 runs (12 atoms): 9 s (3×3×3 k-mesh) and 28 s (108 k-points) on 4 vCPUs (Intel Xeon).", "Our DFT code, r²SCAN single point with band energies (12 atoms, 3×3×3 k-mesh, bands at 69 k-points): 14 s on 16 vCPUs (Intel Xeon).", "Our DFT code, r²SCAN single point with band energies, 2 runs (12 atoms): 16 s (3×3×3 k-mesh, bands at 10 k-points) and 23 s (4×4×4 k-mesh, bands at 4 k-points) on 4 vCPUs (Intel Xeon).", "Our DFT code, HSE06 single point with band energies (12 atoms, 20 k-points, bands at 1 k-point): 59 s on 16 vCPUs (Intel Xeon).", "Our DFT code, r²SCAN DFPT Γ-point phonons, permittivity and Born charges with their ground state (12 atoms, 3×3×3 k-mesh, further k-points of its own for the field's response): 19 s on 16 vCPUs (AMD EPYC).", "pydefect, finite-size charge corrections, 25 runs: 2 to 4 s each on 4 vCPUs, summing to 57 s.", "Its runs, timed or not, include those on the perfect crystal, and any on an element, but not those behind its hull of competing phases."]}}